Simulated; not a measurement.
{"formula": "Al2GeO5", "space_group": "Pnnm", "property": "spin–orbit splittings at the band edges", "method": {"name": "r²SCAN with spin–orbit coupling", "program": "dft", "known_error": "In our tests on 11 semiconductors with no atom heavier than tellurium, r²SCAN's split-off energies were typically 5% under the measured ones (in Carrier and Wei, arXiv:cond-mat/0403409), while its gaps are usually too narrow, and its spin splittings have had only one test against measurement (Sakano et al., arXiv:1205.3005)."}, "notes": ["The bands, and so the gap, were made self-consistent with spin–orbit coupling, with no atom moved.", "The crystal has an inversion, which with time reversal keeps every level twofold, so no band's spins are split.", "The remaining notes are on the crystal's structure and ground state.", "The gap in r²SCAN is typically 20 to 30% too narrow, by our tests."], "caution": "The crystal's structure or ground state is in some doubt; see the notes after the results.", "values": {"r²SCAN_gap_without_the_coupling_eV": 4.52, "r²SCAN_gap_with_the_coupling_eV": 4.52, "valence_top_at": "Γ", "conduction_bottom_at": "Γ", "valence_spin_splitting_meV": 0, "valence_spin_splitting_coefficient_α_eV_Å": 0, "conduction_spin_splitting_meV": 0, "conduction_spin_splitting_coefficient_α_eV_Å": 0}, "structure": {"cell": {"a": 7.933, "b": 8.048, "c": 5.664}, "sites": [["Al", "4e", 0, 0, 0.2431], ["Al", "4g", 0.1287, 0.3622, 0], ["Ge", "4g", 0.2461, 0.7531, 0], ["O", "4g", 0.0717, 0.1387, 0], ["O", "4g", 0.0973, 0.5969, 0], ["O", "4g", 0.4328, 0.6359, 0], ["O", "8h", 0.2281, 0.8775, 0.2512]], "relaxed_in": "r²SCAN", "starting_structure": "a calculated one from the Alexandria database"}, "ground_state": {"method": "r²SCAN", "program": "dft", "energy_above_hull_meV_per_atom": 22, "magnetic_order": "none"}, "notes_on_the_results": {"notes": ["Without the coupling, neither edge is a threefold level that lies clear of the other bands, so no split-off energy is given.", "The remaining notes are on the crystal's structure and ground state.", "The crystal lies 22 meV per atom above another structure of this formula, one built by analogy with a form of Al₂SiO₅, in space group P-1."]}, "run_times": {"this_property": ["r²SCAN+SOC single point with band energies (32 atoms, 24 k-points, with a search for the band edges): 4.8 min on 16 vCPUs (AMD EPYC)."]}}